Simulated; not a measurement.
{"formula": "Pr", "space_group": "Fm-3m", "property": "Bader charges", "method": {"name": "r²SCAN, with Bader's analysis of the density", "program": "our DFT code", "known_error": "In our tests on ten compounds of lanthanides with 4f in the core, our DFT code's charge on the lanthanide was 0.03 to 0.08 e higher than VASP's, and no other element's differed by more."}, "notes": ["A Bader charge is not an oxidation state: in a salt it's usually smaller, and in an alloy it also counts how the atoms share the space.", "Our own script averages the atoms' charges, and gives any maximum of the density on a bond between two like atoms of a non-metal or metalloid to those atoms.", "Electrons between the atoms, as in an electride, count as an atom's unless the density has a maximum there.", "The remaining notes are on the crystal's structure and ground state.", "A real form can lie above another if it is made at high pressure or temperature. DFT can also misrank two forms, as r²SCAN puts rutile above anatase, and hcp Co above bcc.", "Pr is calculated as trivalent, with its 4f electrons held in the core, so their moment and levels are left out. Its PAW file is pslibrary's, regenerated with an added f projector that was set by agreement with VASP."], "caution": "The crystal's structure or ground state is in some doubt; see the notes after the results.", "structure": {"cell": {"a": 5.273}, "sites": [["Pr", "4a", 0, 0, 0]], "relaxed_in": "r²SCAN", "starting_structure": "a measured one from the Crystallography Open Database"}, "values": {"mean_charges_e": {"Pr": 0.03}, "mean_basin_volumes_Å3": {"Pr": 36.4}, "electrons_outside_the_atoms_per_formula_unit": 0.03}, "ground_state": {"method": "r²SCAN", "program": "our DFT code", "energy_above_hull_meV_per_atom": 11, "magnetic_order_without_4f_moments": "none"}, "notes_on_the_results": {"notes": ["The density has maxima away from the nuclei, whose 0.03 electrons per formula unit belong to no atom.", "The remaining notes are on the crystal's structure and ground state.", "Its volume ends 7% larger than in the measured structure from which it began, which is beyond the usual error.", "Another structure of this formula, a measured one (COD 9008527) in space group P6_3/mmc, lies 11 meV per atom below the crystal."]}, "run_times": {"this_property": ["Our DFT code, r²SCAN single point with Bader charges (1 atom, 18×18×18 k-mesh): 5 s on 4 vCPUs (AMD EPYC)."]}}